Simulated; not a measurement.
{"series": "Loss of NCMe from MCl5(NCMe) as a neutral molecule, in the gas", "what_changes": "the central atom, M", "about": "These values are gathered from the members' own records, and the series may have further members that aren't given here. A pair of members is compared in the methods that have both. The methods disagree on it if two put it in opposite orders, each by more than any stated margin, and it's otherwise too close to tell if one is within that margin. Signs are counted likewise. A percentage is null where the mean size is within the margin. Agreement between methods doesn't show that they're right.", "quantities": [{"quantity": "the reaction's enthalpy at 298 K, in kJ/mol", "methods_and_checks": ["Single points, in Gaussian bases, on PBE0-D3(BJ) structures, with shared vibrational and spin–orbit terms. CCSD(T) is in a triple-zeta basis, with MP2's correction to quadruple zeta. A member may never have been made. The check that follows covers only the members that are marked as within it. On 25 measured binding enthalpies of neutral ligands (mostly CO on transition metals, and amines and ethers on group 13), ωB97M-V is off by a mean of 13 kJ/mol (12%), and misses the marks that were set beforehand."], "members": [{"member": "NbCl5(NCMe)", "ωB97M-V": 69.4, "PBE0-D3(BJ)": 68.7, "r²SCAN-D4": 69.0, "ωB97M(2)": 73.4, "CCSD(T)": 70.5}, {"member": "TaCl5(NCMe)", "ωB97M-V": 78.1, "PBE0-D3(BJ)": 77.5, "r²SCAN-D4": 77.4, "ωB97M(2)": 82.1, "CCSD(T)": 78.7}, {"member": "MoCl5(NCMe)", "note": "It's within the check. ", "ωB97M-V": 58.2, "PBE0-D3(BJ)": 61.6, "r²SCAN-D4": 63.1, "ωB97M(2)": 65.2, "CCSD(T)": 60.8}, {"member": "WCl5(NCMe)", "note": "It's within the check. WCl5 has a degenerate ground state, whose spin–orbit lowering (about 13 kJ/mol to first order) is treated only roughly, and may be missed in part or wholly. Every method shares that error.", "ωB97M-V": 72.7, "PBE0-D3(BJ)": 77.1, "r²SCAN-D4": 78.0, "ωB97M(2)": 79.2, "CCSD(T)": 74.2}], "agreement": {"margin": 4.0, "all methods": {"on_each_member's_sign": {"agree": 4, "disagree": 0}, "on_each_pair's_order": {"agree": 4, "disagree": 0, "too_close_to_tell": 2}}, "PBE0-D3(BJ) against ωB97M-V": {"on_each_member's_sign": {"agree": 4, "disagree": 0}, "on_each_pair's_order": {"agree": 4, "disagree": 0, "too_close_to_tell": 2}, "mean_difference": 1.62, "mean_absolute_difference_as_percent_of_the_mean_size": 3.3, "mean_absolute_difference_in_changes_between_members_as_percent_of_their_mean_size": 30.6}, "r²SCAN-D4 against ωB97M-V": {"on_each_member's_sign": {"agree": 4, "disagree": 0}, "on_each_pair's_order": {"agree": 4, "disagree": 0, "too_close_to_tell": 2}, "mean_difference": 2.28, "mean_absolute_difference_as_percent_of_the_mean_size": 4.1, "mean_absolute_difference_in_changes_between_members_as_percent_of_their_mean_size": 37.0}, "ωB97M(2) against ωB97M-V": {"on_each_member's_sign": {"agree": 4, "disagree": 0}, "on_each_pair's_order": {"agree": 4, "disagree": 0, "too_close_to_tell": 2}, "mean_difference": 5.38, "mean_absolute_difference_as_percent_of_the_mean_size": 7.7, "mean_absolute_difference_in_changes_between_members_as_percent_of_their_mean_size": 18.3}, "CCSD(T) against ωB97M-V": {"on_each_member's_sign": {"agree": 4, "disagree": 0}, "on_each_pair's_order": {"agree": 5, "disagree": 0, "too_close_to_tell": 1}, "mean_difference": 1.45, "mean_absolute_difference_as_percent_of_the_mean_size": 2.1, "mean_absolute_difference_in_changes_between_members_as_percent_of_their_mean_size": 10.2}}}, {"quantity": "the length of the bond that breaks, in Å", "methods_and_checks": ["Relaxed in PBE0-D3(BJ), in the DFT code. On 33 measured gas-phase bond lengths, PBE0-D3(BJ) is off by a mean of 0.009 Å (0.5%), and passes the marks that were set beforehand."], "members": [{"member": "NbCl5(NCMe)", "PBE0-D3(BJ)": 2.299}, {"member": "TaCl5(NCMe)", "PBE0-D3(BJ)": 2.27}, {"member": "MoCl5(NCMe)", "PBE0-D3(BJ)": 2.219}, {"member": "WCl5(NCMe)", "PBE0-D3(BJ)": 2.176}]}]}